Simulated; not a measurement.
{"formula": "In3AlP4", "space_group": "P-43m", "property": "point defect", "of": {"defect": "P on Al's site"}, "method": {"name": "HSE06 supercell at one k-point, with the atoms held where r²SCAN left them after a search in PBEsol, and corrected for its size", "program": "VASP 6.6.1, with our DFT code for the band gap and the permittivities, and pydefect 0.10.1 for the correction", "known_error": "This sort of defect wasn't checked systematically, but donors' levels deeper than 0.1 eV were 0.3 eV from measured ones on average, and anion vacancies' 0.5 eV."}, "notes": ["Only the nearest neighbours are listed, so longer bonds may be left out.", "The remaining notes are on the crystal's structure and ground state.", "The gap in r²SCAN is typically 20 to 30% too narrow, by our tests."], "caution": "Some of these results are doubtful; see the notes after them.", "structure": {"cell": {"a": 5.793}, "sites": [["In", "3c", 0, 0.5, 0.5], ["Al", "1a", 0, 0, 0], ["P", "4e", 0.2386, 0.2386, 0.2386]], "relaxed_in": "r²SCAN", "starting_structure": "a calculated one from the Alexandria database"}, "values": {"host_band_gap_eV": 2.0, "stable_charges": [2, 1, 0], "transition_levels": [{"charges": "+2/+1", "above_valence_band_eV": 1.19, "below_conduction_band_eV": 0.81}, {"charges": "+1/0", "above_valence_band_eV": 1.24, "below_conduction_band_eV": 0.77}]}, "ground_state": {"method": "r²SCAN", "program": "our DFT code", "energy_above_hull_meV_per_atom": 9, "magnetic_order": "none"}, "notes_on_the_results": {"notes": ["Charges from +2 to −2 were calculated, in a supercell of 48 atoms whose images lie 10.0 Å apart. There, at one mean-value k-point, away from Γ, VASP relaxed 17 defect structures with PBEsol, and then, with r²SCAN, the best at each charge that the defect held. A relaxation stops, often at its first step in the second functional, once it is predicted to gain under 4 meV more in the first or 8 meV in the second, and that gain is counted. One that runs out of steps may have up to 50 meV left. The size correction (after Kumagai and Oba) uses a static permittivity of 11.7.", "VASP then ran HSE06 on five of the defect's structures and on the perfect cell, with the atoms held. Those are the states that were stable in r²SCAN or might become so, and the hybrid hasn't tested any other charge. The valence-band top is the perfect cell's highest level, moved by r²SCAN's step from its k-point to the true top, and the gap of 2.0 eV is HSE06's by our DFT code.", "As the Fermi level rises through the gap, the defect's charge goes from +2 to +1, then 0. (+2/+1) lies 1.19 eV above the valence-band top and 0.81 eV below the conduction-band bottom. (+1/0) lies 1.24 eV above the valence-band top and 0.77 eV below the conduction-band bottom. No negative state was found to be stable in the gap (though −1 misses by under 0.01 eV).", "Counting from the valence-band top, the study from r²SCAN's energies, in the same gap, has (+2/+1) at 1.09 eV; (+1/0) at 1.23 eV; (0/−1) at 1.89 eV.", "At a charge of +2, it has 4 P at 2.25 Å, where Al had 4 P at 2.39 Å. At a charge of +1, with one unpaired electron and 78% of the atoms' spin on five P, it has 4 P at 2.32 to 2.35 Å, where Al had 4 P at 2.39 Å. At a charge of 0, it has 3 P at 2.25 Å, where Al had 4 P at 2.39 Å (of which 1 P is now 3.61 Å away), and lies 1.3 Å off the site.", "The charge +1 is stable by only 0.03 eV, which is within this method's error, so it may not be stable at all."]}, "run_times": {"this_property": ["Our DFT code, r²SCAN single point (8 atoms, 54 k-points): 5 s on 4 vCPUs (AMD EPYC).", "Our DFT code, HSE06 single point with band energies (8 atoms, 54 k-points, bands at 1 k-point): 16 s on 16 vCPUs (AMD EPYC).", "Our DFT code, r²SCAN single point with band energies (8 atoms, 5×5×5 k-mesh, bands at 4 k-points): 6 s on 4 vCPUs (AMD EPYC).", "Our DFT code, r²SCAN DFPT Γ-point phonons, permittivity and Born charges with their ground state (8 atoms, 5×5×5 k-mesh, further k-points of its own for the field's response): 20 s on 16 vCPUs (AMD EPYC).", "pydefect, finite-size charge corrections, 21 runs: 1 to 2 s each on 4 vCPUs, summing to 38 s.", "Its runs, timed or not, include those on the perfect crystal, and the semilocal search for the defect's structures."]}}